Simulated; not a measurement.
{"formula": "NpZn3As3", "space_group": "R-3", "property": "band gap", "method": {"name": "HSE06, without phonons or spin–orbit coupling", "program": "dft", "known_error": "We have no test on such magnets, and in our tests on four magnetic dioxides of actinides HSE06 missed the measured gap by 0.3 eV on average."}, "notes": ["The least direct gap is taken within one spin.", "Spin–orbit coupling, which is left out, splits the 5f bands of neptunium, and may change this gap markedly.", "HSE06 with spin–orbit coupling isn't set up here for magnets.", "Coordinates of k are in the reciprocal axes of the conventional cell.", "The remaining notes are on the crystal's structure and ground state.", "A partly filled 5f shell has several states in r²SCAN, and a calculation can end in one that is up to 0.1 eV per atom above the lowest, with another gap and another ranking of the magnetic orders.", "The ground state's moments on neptunium are the spins alone, without the orbital moments that spin–orbit coupling brings. The real moments on neptunium, and their order, may be quite different, or they may vanish.", "The ground state's two gaps alone don't show whether spin–orbit coupling has inverted the bands.", "r²SCAN can choose the wrong magnetic order, or give one to a crystal that really has none."], "caution": "The crystal's structure or ground state is in some doubt; see the notes after the results.", "structure": {"cell": {"a": 7.167, "c": 20.678}, "sites": [["Np", "6c", 0, 0, 0.1662], ["Zn", "18f", -0.0029, 0.3324, 0.2889], ["As", "18f", -0.0017, 0.6638, 0.9186]], "relaxed_in": "r²SCAN", "starting_structure": "a guess, made by putting other elements into another crystal's structure, and relaxing or resizing it with learned potentials"}, "values": {"band_gap_eV": 0.54, "gap_type": "indirect", "valence_top_at": "Γ", "conduction_bottom_at": "zone-boundary point k = (0.5, 0, 0.5)", "least_direct_gap_eV": 1.21, "least_direct_gap_at": "Γ", "band_gap_with_spin_orbit_eV": null}, "ground_state": {"method": "r²SCAN", "program": "dft", "energy_above_hull_meV_per_atom": 0, "band_gap_eV": 0.33, "band_gap_with_spin_orbit_eV": 0.12, "magnetic_order": "ferromagnetic", "kind_of_order_is_decided_in_this_method": false}, "notes_on_the_results": {"notes": ["Both edges belong to the majority spin.", "The remaining notes are on the crystal's structure and ground state.", "The magnetic order is undecided, since an order that lay near or below parallel spins in rougher runs has no final run on this structure.", "A distortion to a lower symmetry strains the crystal by up to 0.4% and shifts atoms by up to 0.04 Å, which is averaged out in the structure that is given."]}, "run_times": {"this_property": ["HSE06 single point with band energies, 2 runs (14 atoms, 3×3×3 k-mesh, bands at 9 k-points, spin-polarised): 24 to 29 min each on 16 vCPUs (Intel Xeon).", "PBEsol+U single point, with its SCF unconverged (14 atoms, 8 k-points, spin-polarised): 2.3 min on 4 vCPUs (Intel Xeon).", "PBEsol+U single point, 2 runs (14 atoms, 8 k-points, spin-polarised): 24 s to 4.4 min each on 4 vCPUs (Intel Xeon).", "PBEsol+U search for the lowest filling of the orbitals (14 atoms, 8 k-points, spin-polarised, light settings): 2.6 min on 4 vCPUs (Intel Xeon).", "Together these used 15 vCPU-hours."]}}